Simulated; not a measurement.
{"formula": "Sn2Se2S", "space_group": "Immm", "property": "relaxed structure and formation energy", "method": {"name": "r²SCAN+rVV10", "program": "dft", "known_error": "On compounds with a large volume per atom in our tests, it missed measured formation enthalpies by 0.06 eV per atom and volumes by 1.7% on average. Its competing phases and elements may have used any of our builds. Put on one zero, their energies agreed within 0.13 meV per atom in nine of ten, but about one magnetic run in fifty ended in another state."}, "notes": ["A learned potential took the relaxation's first steps, and DFT finished it. No distortion of lower symmetry was looked for, except any that an order of spins or orbitals brings, so the crystal may be unstable against one.", "The values with spin–orbit coupling rest on a further run, with no atom moved. All the others leave it out.", "The hull is built from a list of measured and predicted phases of these elements, in the same method. Most of those were relaxed by a learned potential and then loosely by DFT, which in a few left the potential's cell as it was.", "The states at the Fermi level are averaged over about 0.1 eV.", "The formation energy is relative to grey Sn, trigonal Se and orthorhombic S₈.", "Our list of phases has no other structure of this formula, so none was compared."], "values": {"formation_energy_eV_per_atom": -0.391, "energy_above_hull_meV_per_atom": 90, "cohesive_energy_eV_per_atom": 3.47, "band_gap_eV": 0.0, "states_at_fermi_level_per_eV_per_atom": 0.34, "unenhanced_sommerfeld_coefficient_mJ_per_K2_per_mol_of_atoms": 0.8, "density_g_per_cm3": 5.56, "volume_Å3_per_atom": 25.52, "magnetic_order": "none", "formation_energy_with_spin_orbit_eV_per_atom": -0.384, "band_gap_with_spin_orbit_eV": 0.0, "states_at_fermi_level_with_spin_orbit_per_eV_per_atom": 0.34, "dimensions_of_bonding": 3, "is_polar": false, "nearest_neighbours_Å": {"Sn–S": 2.69, "Sn–Se": 2.75}, "neighbours": {"Sn": "2 S at 2.69 Å and 4 Se (2 at 2.75 and 2 at 2.89 Å) [SnS₂Se₄ octahedron]", "Se": "4 Sn (2 at 2.75 and 2 at 2.89 Å)", "S": "4 Sn at 2.69 Å"}, "shortest_distances_of_other_pairs_Å": {"Sn–Sn": 3.75}, "lowest_mixture_of_other_formulas": [{"formula": "SnSe", "space_group": "Pnma", "share_of_atoms": 0.4, "formation_energy_eV_per_atom": -0.478, "structure_is_from": "the Materials Project"}, {"formula": "SnS2", "space_group": "P-3m1", "share_of_atoms": 0.3, "formation_energy_eV_per_atom": -0.521, "structure_is_from": "the Materials Project"}, {"formula": "SnSe2", "space_group": "P-3m1", "share_of_atoms": 0.3, "formation_energy_eV_per_atom": -0.443, "structure_is_from": "the Materials Project"}], "energy_above_that_mixture_meV_per_atom": 90}, "structure": {"cell": {"a": 3.856, "b": 5.782, "c": 11.444}, "sites": [["Sn", "4i", 0, 0, 0.1637], ["Se", "4j", 0.5, 0, 0.3353], ["S", "2b", 0, 0.5, 0.5]], "relaxed_in": "r²SCAN+rVV10", "before_relaxation": {"source": "a calculated one from the Alexandria database", "space_group": "Immm", "cell": {"a": 3.925, "b": 5.855, "c": 12.122}, "sites": [["Sn", "4i", 0, 0, 0.1552], ["Se", "4j", 0.5, 0, 0.317], ["S", "2b", 0, 0.5, 0.5]]}}, "notes_on_the_results": {"notes": ["Through its 4 Se and 2 S, Sn shares edges with 7 Sn, and corners with 4 Sn (Sn–S/Se–Sn 180°).", "No moments survive from a start with parallel spins."]}, "run_times": {"relaxation_and_ground_state": ["The learned potential PET-MAD, first guess at the structure, which DFT may not use (5 atoms): 17 s on 4 vCPUs (AMD EPYC).", "r²SCAN+rVV10 single point, 4 runs (5 atoms): from 8 s (64 k-points, spin-polarised) to 18 s (243 k-points, spin-polarised, light settings) on 4 vCPUs, summing to 52 s.", "r²SCAN+rVV10 relaxation, 2 runs (5 atoms): 12 s (320 k-points, 7 steps) and 15 s (648 k-points, 6 steps) on 16 vCPUs (AMD EPYC).", "r²SCAN+rVV10 single point with band energies (5 atoms, 360 k-points, bands at 249 k-points): 9 s on 16 vCPUs (AMD EPYC).", "r²SCAN+rVV10 single point with density of states (5 atoms, 135 k-points, 1,080-point k-mesh for the density of states): 17 s on 4 vCPUs (AMD EPYC).", "r²SCAN+rVV10+SOC single point with density of states (5 atoms, 135 k-points, 1,080-point k-mesh for the density of states): 14 s on 16 vCPUs (AMD EPYC).", "Together these used 19 vCPU-minutes."]}}